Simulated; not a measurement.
{"formula": "CuBr", "space_group": "F-43m", "property": "the gap in a hybrid made for molecules, with unscreened exchange at long range", "method": {"name": "a long-range corrected hybrid, starting from the crystal as relaxed in r²SCAN", "program": "dft", "settings": {"hybrid": "CAM-B3LYP"}, "run_in": "CAM-B3LYP", "as_run": ["The DFT code calculated the crystal as relaxed in r²SCAN, with no atom moved, in CAM-B3LYP, which has 19% exact exchange at short range and 65% at long range, with parameters fitted to molecules."], "in_general": "CAM-B3LYP (Yanai et al., 2004) and LC-ωPBE (Vydrov and Scuseria, 2006) lack a crystal's screening. Spin–orbit coupling and zero-point motion are left out. Allowing for those, in our tests CAM-B3LYP's gaps were 1 to 3 eV too wide in semiconductors and main-group oxides, and LC-ωPBE's 4 to 5, reaching 5 and 7 with partly filled d shells. CAM-B3LYP was within about 1 eV in alkali halides and alkaline-earth fluorides. The DFT code gives the levels and the moments. Our own scripts find the band edges, taking levels between the k-mesh's points from a like hybrid of shorter range."}, "notes": ["The DFT code calculated the crystal as relaxed in r²SCAN, with no atom moved, in CAM-B3LYP, which has 19% exact exchange at short range and 65% at long range, with parameters fitted to molecules."], "values": {"band_gap_by_CAM-B3LYP_in_eV": 5.08}, "structure": {"cell": {"a": 5.656}, "sites": [["Cu", "4a", 0, 0, 0], ["Br", "4c", 0.25, 0.25, 0.25]], "relaxed_in": "r²SCAN", "starting_structure": "a measured one from the Crystallography Open Database"}, "notes_on_the_results": {"notes": ["Band gap (CAM-B3LYP): 5.08 eV, direct, at Γ. r²SCAN's own gap is 0.90 eV, and direct."]}, "run_times": {"this_calculation": ["CAM-B3LYP single point (2 atoms, 7×7×7 k-mesh): 5 s on 16 vCPUs (Intel Xeon)."]}}